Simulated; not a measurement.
{"formula": "La2CoInSn", "space_group": "P4/mmm", "property": "magnetic ground state among collinear orders", "method": {"name": "r²SCAN", "program": "dft", "known_error": "On metals of V to Ni other than oxides and halides in our tests, it told rightly whether a magnet has a net moment or is an antiferromagnet in 82 of 96, made strong magnets' net moments 14% too large on average, and gave moments to 13 of 22 that have no magnetic order. Its competing phases and elements may have used any of our builds. Put on one zero, their energies agreed within 0.13 meV per atom in nine of ten, but about one magnetic run in fifty ended in another state."}, "notes": ["The values leave out spin–orbit coupling.", "r²SCAN puts the magnetic metals Cr, Fe and Co too low in energy beside many of their compounds, so one that has been made can seem unstable, most of all where that element is among its competing phases."], "values": {"magnetic_order": "none", "kind_of_order_is_decided_in_this_method": true, "net_moment_μB_per_formula_unit": 0.0}, "structure": {"cell": {"a": 5.213, "c": 4.967}, "sites": [["La", "2e", 0, 0.5, 0.5], ["Co", "1b", 0, 0, 0.5], ["In", "1a", 0, 0, 0], ["Sn", "1c", 0.5, 0.5, 0]], "relaxed_in": "r²SCAN", "starting_structure": "a calculated one from the Alexandria database"}, "ground_state": {"method": "r²SCAN", "program": "dft", "energy_above_hull_meV_per_atom": 160}, "notes_on_the_results": {"notes": ["No lower state came from starting with parallel or opposed spins."]}}